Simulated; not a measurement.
{"material": "amorphous SiO₂/largely crystalline HfO₂ with an oxide layer of 50% Be and 50% V", "family": "dipole layers between amorphous silica and largely crystalline hafnia", "design": {"dopant": "V", "codopant": "Be", "share": 50}, "added_cations_1e14_per_cm2": {"Be": 3.63, "V": 3.63}, "method": "Learned potentials made this structure. NEP89 quenched the two films, and PET-MAD relaxed them, and then, with every mass set to 25 u, melted the middle of the stack at 5000 K, held it at 3200 K for 4.5 ps, cooled it to 1400 K in 9 ps and then to 100 K, and relaxed it. r²SCAN at 500 eV (PAW, Γ point, dipole correction) then relaxed it for up to 12 steps, towards 0.12 eV/Å. Atoms tagged 0 stayed where the potentials put them, and those tagged 2 moved as one body. The undoped stacks' and crystalline oxides' values were calculated beforehand in the DFT code, with the same PAW files. A threshold shift is the vacuum step of a blank, which is the same stack with a layer of HfO₂, less this stack's.", "check_against_measurements": "This method missed its check: for six elements, differences between mean shifts were 0.32 V off, where 0.25 was allowed and predicting no change gives 0.44. That supports a large change's direction, and not its size. The other quantities are unchecked. No measured shift was compared for Be. No measured shift was compared for V.", "limits": "There is no silicon channel, gate metal or fixed charge, and the layer was put at the interface by hand. The potentials have no explicit long-range electrostatics. PET-MAD's energies favour large dipoles more than r²SCAN's do, so it probably exaggerates differences between layers. The slab's free faces can set its gap. The melt's height is fixed by an assumed volume for each oxide, which the added thickness mostly repeats.", "note": "This is one small glass. Its step scatters from glass to glass by 0.6 to 1.2 V, depending on the layer, so only the mean of many is a prediction. A state's shares are as the DFT code divides it among the atoms, and another division would give other shares.", "zero_of_the_shifts": "The blank only adds HfO₂ to HfO₂, which should shift nothing, yet its vacuum step lies 0.26 ± 0.05 V from that of the stack with no layer, for an unknown cause. So the zero of these shifts is unsure by about that much, and those from the blank were mostly more negative than the measured ones.", "threshold_shift_of_all_cells_V": {"mean": 0.004, "standard_error": 0.084, "cells": 123, "mean_from_the_stack_with_no_layer": 0.261}, "r2SCAN": {"vacuum_step_hafnia_less_silica_eV": -2.045, "slab_gap_eV": 1.632, "highest_filled_state_shares": {"Si": 0.02, "O": 0.95, "Hf": 0.03, "V": 0.0, "Be": 0.0}, "lowest_empty_state_shares": {"Si": 0.0, "O": 0.27, "Hf": 0.04, "V": 0.69, "Be": 0.0}, "threshold_shift_V": 0.133, "largest_force_left_eV_per_angstrom": 0.481, "dopants": {"Be": {"effective_coordination_number": 3.38, "oxygen_bond_angstrom": 1.606, "share_of_its_oxygens_on_Si": 0.31, "share_of_its_oxygens_on_Hf": 0.85}, "V": {"effective_coordination_number": 3.9, "oxygen_bond_angstrom": 1.737, "share_of_its_oxygens_on_Si": 0.18, "share_of_its_oxygens_on_Hf": 0.71}}, "Si_O_Si_bridges": 43, "oxygens_on_one_Si": 10, "O_O_bonds": 0}, "structure_from_the_learned_potentials": {"cell_angstrom": [10.5, 10.5, 29.0], "elements": "Si Si O O O O Si Si O Si Si Si O O Si O O O O O Si Si Si O Si Si O O Si Si O Si O O O O O Si Si O O O O O O O O O O O Si O Si O O O Si O O O Si O O O O O O O O Si Si O O O O O O O O Hf Hf O Hf Hf O O Hf O O Hf Hf O O O Hf O O O O O O O Hf O O Hf Hf Hf Hf O O Hf Hf O O O Hf Hf O O O O O O Hf O O Hf Hf O O O O Hf O O Hf O O O Hf O Hf O O V O O O O O Be O V V O O O V O Be O Be O Be O", "tags": "0101000101110111110101010110000011101111000110111011010110100001100110101222221122222221122112121212111111122221122122211121221212122111112211111111111111111111111111", "positions_angstrom": [[0.085, 1.847, 6.367], [1.113, 8.258, 9.447], [5.733, 1.923, 9.03], [1.721, 3.78, 11.657], [9.48, 2.924, 5.736], [9.494, 8.159, 6.307], [8.336, 3.964, 6.363], [0.792, 10.327, 11.687], [6.788, 7.422, 6.077], [3.282, 3.383, 11.543], [6.823, 2.144, 10.197], [4.448, 1.782, 13.849], [6.843, 3.628, 5.788], [3.725, 7.455, 12.409], [4.961, 7.674, 11.376], [4.26, 4.534, 12.034], [6.011, 6.389, 11.634], [9.729, 9.981, 11.631], [8.656, 5.58, 6.258], [9.289, 7.614, 12.778], [0.212, 9.227, 6.658], [0.326, 2.973, 11.423], [4.4, 2.756, 8.634], [9.741, 3.298, 12.54], [8.275, 7.118, 6.739], [8.76, 7.173, 9.817], [1.54, 9.286, 10.651], [4.267, 8.167, 5.296], [3.259, 9.254, 6.046], [3.869, 7.798, 8.414], [1.657, 8.867, 5.935], [5.261, 3.991, 6.049], [10.336, 8.061, 15.063], [8.332, 5.748, 10.451], [9.679, 2.978, 15.465], [4.216, 2.88, 5.424], [5.439, 9.179, 11.666], [6.202, 10.385, 12.404], [7.11, 5.147, 11.296], [3.59, 3.126, 9.96], [1.594, 2.156, 5.818], [10.28, 0.24, 6.171], [2.362, 7.375, 8.842], [4.691, 7.727, 9.791], [0.848, 1.397, 11.335], [8.092, 7.309, 8.359], [8.282, 1.745, 9.61], [3.579, 2.061, 12.496], [6.695, 3.743, 10.587], [3.715, 9.208, 7.616], [10.316, 6.933, 13.834], [8.025, 8.338, 10.666], [5.203, 6.975, 5.975], [9.7, 5.466, 14.187], [8.313, 3.641, 7.943], [7.544, 9.657, 12.953], [8.639, 8.9, 12.054], [0.012, 2.103, 7.969], [10.381, 7.274, 9.866], [4.516, 6.73, 7.415], [3.172, 1.799, 6.095], [5.078, 5.465, 5.349], [3.427, 1.845, 7.706], [1.294, 6.823, 13.181], [10.179, 3.462, 10.0], [3.462, 0.288, 5.538], [4.916, 3.97, 7.661], [5.348, 0.459, 13.633], [6.523, 1.144, 11.428], [9.313, 2.744, 8.837], [2.834, 7.029, 13.71], [0.502, 9.185, 8.277], [7.408, 1.718, 16.009], [4.337, 4.275, 21.892], [1.861, 2.52, 23.649], [4.67, 6.025, 23.703], [9.919, 2.518, 23.704], [1.861, 6.022, 23.65], [0.933, 5.884, 16.304], [6.745, 5.966, 16.977], [3.227, 9.522, 22.176], [7.11, 9.523, 23.648], [5.815, 7.771, 23.278], [0.563, 4.267, 23.279], [4.337, 0.773, 21.892], [1.809, 7.772, 21.691], [0.562, 7.768, 23.278], [8.296, 3.155, 19.595], [5.716, 8.817, 19.83], [0.565, 0.768, 23.279], [8.478, 9.521, 22.176], [9.435, 1.591, 17.676], [0.491, 10.152, 19.27], [9.589, 0.769, 21.891], [2.06, 0.938, 19.407], [7.06, 7.768, 21.691], [6.327, 4.763, 18.86], [1.861, 9.52, 23.649], [2.776, 4.675, 18.275], [7.111, 6.024, 23.651], [8.948, 9.695, 16.463], [4.028, 0.52, 18.861], [4.429, 4.101, 19.312], [3.933, 6.02, 20.132], [2.158, 1.891, 17.568], [1.003, 8.01, 19.419], [9.742, 4.9, 16.333], [3.226, 6.024, 22.177], [5.812, 0.771, 23.279], [4.669, 9.521, 23.703], [7.107, 2.52, 23.648], [5.668, 0.492, 19.826], [1.256, 4.294, 19.511], [9.92, 6.019, 23.701], [1.81, 4.271, 21.693], [10.282, 4.131, 18.118], [8.476, 2.518, 22.177], [8.477, 6.019, 22.176], [4.667, 2.524, 23.704], [0.675, 6.133, 19.921], [3.04, 2.753, 20.102], [8.361, 9.201, 20.05], [9.587, 4.267, 21.892], [6.098, 5.968, 15.176], [3.227, 2.523, 22.176], [7.059, 0.77, 21.692], [5.717, 2.491, 19.777], [5.812, 4.272, 23.28], [5.372, 4.931, 13.668], [7.057, 4.273, 21.693], [9.996, 8.173, 18.095], [1.81, 0.773, 21.691], [9.588, 7.77, 21.889], [2.847, 6.143, 16.413], [8.634, 6.626, 16.491], [2.846, 9.197, 20.041], [6.964, 2.684, 18.001], [0.483, 2.387, 19.745], [4.338, 7.773, 21.89], [9.919, 9.519, 23.703], [9.164, 10.13, 18.331], [3.534, 5.671, 14.329], [4.103, 7.709, 19.12], [7.172, 0.628, 18.54], [2.797, 3.944, 15.89], [9.031, 1.483, 15.869], [8.043, 6.16, 20.094], [2.778, 7.794, 15.132], [1.219, 10.344, 15.975], [7.094, 7.693, 18.149], [4.722, 6.632, 17.499], [9.741, 2.787, 18.827], [3.59, 1.46, 15.21], [3.354, 2.566, 16.557], [7.344, 7.812, 19.77], [5.335, 3.085, 14.231], [7.454, 4.755, 12.843], [9.647, 0.54, 14.437], [0.376, 9.845, 14.744], [4.879, 3.058, 17.426], [9.442, 8.039, 16.565], [1.312, 9.965, 13.216], [7.465, 4.525, 19.98], [2.38, 7.562, 18.054], [8.994, 4.398, 13.222], [7.756, 4.208, 16.875]]}, "structure_after_r2SCAN": {"cell_angstrom": [10.5, 10.5, 29.0], "elements": "Si Si O O O O Si Si O Si Si Si O O Si O O O O O Si Si Si O Si Si O O Si Si O Si O O O O O Si Si O O O O O O O O O O O Si O Si O O O Si O O O Si O O O O O O O O Si Si O O O O O O O O Hf Hf O Hf Hf O O Hf O O Hf Hf O O O Hf O O O O O O O Hf O O Hf Hf Hf Hf O O Hf Hf O O O Hf Hf O O O O O O Hf O O Hf Hf O O O O Hf O O Hf O O O Hf O Hf O O V O O O O O Be O V V O O O V O Be O Be O Be O", "tags": "0101000101110111110101010110000011101111000110111011010110100001100110101222221122222221122112121212111111122221122122211121221212122111112211111111111111111111111111", "positions_angstrom": [[0.085, 1.847, 6.367], [1.128, 8.272, 9.44], [5.733, 1.923, 9.03], [1.775, 3.813, 11.647], [9.48, 2.924, 5.736], [9.494, 8.159, 6.307], [8.336, 3.964, 6.363], [0.757, 10.369, 11.592], [6.788, 7.422, 6.077], [3.335, 3.409, 11.565], [6.833, 2.155, 10.183], [4.571, 1.826, 13.839], [6.843, 3.628, 5.788], [3.825, 7.518, 12.392], [5.044, 7.705, 11.342], [4.316, 4.555, 12.068], [6.064, 6.395, 11.588], [9.698, 10.055, 11.377], [8.656, 5.58, 6.258], [9.472, 7.774, 12.749], [0.212, 9.227, 6.658], [0.37, 3.026, 11.406], [4.4, 2.756, 8.634], [9.82, 3.408, 12.539], [8.275, 7.118, 6.739], [8.786, 7.164, 9.8], [1.573, 9.319, 10.619], [4.267, 8.167, 5.296], [3.259, 9.254, 6.046], [3.869, 7.798, 8.414], [1.657, 8.867, 5.935], [5.261, 3.991, 6.049], [10.431, 8.175, 15.084], [8.394, 5.723, 10.414], [10.043, 3.08, 15.487], [4.216, 2.88, 5.424], [5.543, 9.199, 11.643], [6.277, 10.41, 12.395], [7.169, 5.156, 11.266], [3.636, 3.135, 9.986], [1.594, 2.156, 5.818], [10.28, 0.24, 6.171], [2.362, 7.375, 8.842], [4.717, 7.764, 9.775], [0.879, 1.446, 11.312], [8.092, 7.309, 8.359], [8.289, 1.744, 9.606], [3.629, 2.096, 12.539], [6.724, 3.745, 10.603], [3.715, 9.208, 7.616], [10.443, 7.067, 13.826], [8.026, 8.283, 10.686], [5.203, 6.975, 5.975], [9.813, 5.6, 14.174], [8.313, 3.641, 7.943], [7.642, 9.71, 12.926], [8.709, 8.962, 11.979], [0.012, 2.103, 7.969], [10.401, 7.285, 9.871], [4.516, 6.73, 7.415], [3.172, 1.799, 6.095], [5.078, 5.465, 5.349], [3.427, 1.845, 7.706], [1.439, 6.916, 13.239], [10.184, 3.48, 9.99], [3.462, 0.288, 5.538], [4.916, 3.97, 7.661], [5.414, 0.463, 13.63], [6.546, 1.177, 11.432], [9.313, 2.744, 8.837], [2.981, 7.129, 13.726], [0.502, 9.185, 8.277], [7.566, 1.893, 15.956], [4.559, 4.45, 21.886], [2.082, 2.695, 23.644], [4.891, 6.2, 23.698], [10.141, 2.693, 23.698], [2.082, 6.197, 23.644], [1.107, 6.08, 16.332], [6.977, 6.045, 16.98], [3.448, 9.697, 22.171], [7.331, 9.698, 23.642], [6.036, 7.946, 23.272], [0.785, 4.442, 23.273], [4.559, 0.948, 21.887], [2.031, 7.948, 21.685], [0.784, 7.943, 23.272], [8.532, 3.326, 19.687], [5.948, 8.945, 19.798], [0.787, 0.943, 23.273], [8.699, 9.696, 22.17], [9.443, 1.883, 17.761], [0.66, 10.367, 19.254], [9.811, 0.944, 21.886], [2.259, 1.131, 19.409], [7.281, 7.943, 21.685], [6.57, 4.894, 18.859], [2.082, 9.695, 23.644], [2.995, 4.823, 18.274], [7.333, 6.198, 23.645], [9.431, 10.3, 16.302], [4.226, 0.678, 18.896], [4.67, 4.237, 19.276], [4.139, 6.172, 20.128], [2.338, 2.047, 17.576], [1.226, 8.215, 19.386], [9.994, 4.903, 16.328], [3.448, 6.199, 22.171], [6.034, 0.946, 23.273], [4.89, 9.696, 23.697], [7.329, 2.695, 23.642], [5.87, 0.64, 19.829], [1.477, 4.489, 19.523], [10.142, 6.194, 23.695], [2.031, 4.446, 21.688], [10.498, 4.311, 18.168], [8.698, 2.693, 22.172], [8.699, 6.194, 22.17], [4.888, 2.7, 23.699], [0.895, 6.348, 19.887], [3.277, 2.924, 20.104], [8.655, 9.32, 20.003], [9.809, 4.442, 21.887], [6.273, 5.92, 15.222], [3.448, 2.698, 22.17], [7.281, 0.945, 21.686], [5.966, 2.618, 19.768], [6.034, 4.447, 23.274], [5.496, 4.975, 13.651], [7.279, 4.448, 21.688], [10.275, 8.422, 17.957], [2.031, 0.948, 21.686], [9.81, 7.945, 21.883], [3.052, 6.265, 16.408], [8.901, 6.629, 16.553], [3.034, 9.347, 20.022], [7.286, 2.766, 18.018], [0.71, 2.575, 19.774], [4.56, 7.948, 21.884], [10.141, 9.694, 23.697], [9.388, 10.363, 18.259], [3.701, 5.78, 14.339], [4.317, 7.847, 19.101], [7.354, 0.676, 18.517], [3.037, 4.079, 15.908], [9.181, 1.625, 15.759], [8.246, 6.325, 20.089], [2.989, 7.904, 15.146], [1.444, 10.608, 15.68], [7.386, 7.849, 18.107], [4.957, 6.751, 17.524], [9.95, 2.972, 18.878], [3.786, 1.565, 15.262], [3.573, 2.689, 16.578], [7.573, 7.984, 19.736], [5.495, 3.118, 14.157], [7.555, 4.842, 12.823], [9.715, 0.874, 14.214], [0.318, 10.063, 14.724], [5.105, 3.162, 17.429], [10.009, 7.693, 16.603], [1.134, 9.955, 13.14], [7.682, 4.682, 20.001], [2.599, 7.712, 18.05], [9.11, 4.543, 13.19], [8.007, 4.294, 16.891]]}, "run_times": ["melt and quench of 2 cells with the learned potential PET-MAD, 64 runs (166 atoms): 1,975 to 5,824 s each on 4 vCPUs (AMD EPYC, Intel Xeon).", "r²SCAN relaxation, 127 runs (166 atoms): 112 to 1,187 s each on 16 vCPUs (AMD EPYC, Intel Xeon).", "HSE06 single point, 4 runs (166 atoms): 580 to 856 s each on 16 vCPUs (AMD EPYC, Intel Xeon)."]}